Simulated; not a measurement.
{"formula": "Y2PdIn", "space_group": "P4/mmm", "property": "orbital make-up of the electronic states", "method": {"name": "r²SCAN, with Löwdin's projections of the states", "program": "our DFT code", "known_error": "In our tests on 61 crystals, our DFT code and VASP agreed within 0.05 eV on a centre and 1 point on a share nine times in ten, but another choice of orbitals often changes a share by 10 to 60% of itself, and typically moves a centre by 0.1 eV, or by 0.3 for an early metal's d and 0.7 for a metal's p."}, "notes": ["Our DFT code projects the states on free atoms' orbitals, made orthogonal by Löwdin's method, and our own script averages over energy, so counts and shares are approximate.", "A shell's centre is the mean energy of the middle 80% of its filled states, over all its element's atoms, and its marks are the means around their 10% and 90% points. Its count includes its share of the bonds, so a formally empty shell has one too.", "Energies are from the Fermi level, and states are counted down to −12 eV, or −17 for Y 4d, In 5s and In 5p. A shell may have gaps between its marks, so its centre is a mean and needn't be a level. Weight in a distant band can pull a mark far out, and the centre too.", "Densities of states are of both spins, and are converged to about 5%, except beside narrow peaks and in dips. Those at the Fermi level are averaged over about 0.1 eV, so beside a steep edge they take in its tail.", "The rest of the states lies in shells that aren't named, such as most elements' outer s, or in no orbital, as between the atoms. Most metals' empty p shells aren't projected on, so their neighbours' counts and shares take in part of that weight.", "The d shell of Y is wide enough to take in part of the neighbours' states, so its weight in the filled states and at the Fermi level can be too high.", "These states are calculated without spin–orbit coupling, which would split In 5p."], "caution": "The crystal's structure or ground state is in some doubt; see the notes after the results.", "structure": {"cell": {"a": 5.104, "c": 3.699}, "sites": [["Y", "2e", 0, 0.5, 0.5], ["Pd", "1a", 0, 0, 0], ["In", "1c", 0.5, 0.5, 0]], "relaxed_in": "r²SCAN", "starting_structure": "a calculated one from the Alexandria database"}, "values": {"filled_shells": {"Y 4d": {"electrons_per_atom": 2.0, "centre_eV": -2.12, "lower_mark_eV": -4.9, "upper_mark_eV": -0.4}, "Pd 4d": {"electrons_per_atom": 9.3, "centre_eV": -3.0, "lower_mark_eV": -3.5, "upper_mark_eV": -2.2}, "In 5s": {"electrons_per_atom": 1.2, "centre_eV": -5.99, "lower_mark_eV": -7.1, "upper_mark_eV": -2.7}, "In 5p": {"electrons_per_atom": 2.4, "centre_eV": -2.09, "lower_mark_eV": -4.2, "upper_mark_eV": -0.5}}, "states_at_the_fermi_level_per_eV_per_atom": 0.5, "mean_states_per_eV_per_atom_in_ranges_from_the_fermi_level": {"−1.5 to 0 eV": 0.56, "−0.3 to 0 eV": 0.52, "0 to 0.3 eV": 0.53, "0 to 1.5 eV": 0.87}, "shares_at_the_fermi_level_percent": {"Y 4d": 57, "In 5p": 19, "Pd 4d": 10, "In 5s": 2, "the rest": 12}, "states_at_the_fermi_level_per_eV_per_atom_of_its_element": {"Y 4d": 0.57, "Pd 4d": 0.19, "In 5s": 0.031, "In 5p": 0.39}}, "ground_state": {"method": "r²SCAN", "program": "our DFT code", "energy_above_hull_meV_per_atom": 105, "magnetic_order": "none"}, "notes_on_the_results": {"notes": ["Within 1.5 eV of the Fermi level the density of states, per eV and atom and averaged over about 0.1 eV, is highest (1.38) at +1.40 eV. Within 1.5 eV of the Fermi level it is lowest (0.50) at +0.05 eV.", "The remaining notes are on the crystal's structure and ground state.", "Another structure of this formula, one from Alexandria in space group P4/mmm too but with its atoms arranged differently, lies 64 meV per atom below the crystal."]}, "run_times": {"this_property": ["Our DFT code, r²SCAN single point with density of states (4 atoms, 490 k-points, 3,042-point k-mesh for the density of states): 65 s on 4 vCPUs (Intel Xeon)."]}}